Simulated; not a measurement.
{"film": "amorphous In–Ga oxide (In:Ga = 2:1)", "defect": "one added F", "method": "Plane-wave PAW DFT in our DFT code, at the one k-point (¼, ¼, ¼) and at the film's own fixed lattice. r²SCAN found the structures, with the middle of a smooth cutoff at 330 eV in the searches and then at 540 eV. HSE06, DD-PBE0 and HISS are single points at those structures, at 510 eV. DD-PBE0 has 1/ε∞ = 0.259 of exact exchange, by the film's calculated ε∞, and HISS is a double range-separated hybrid. An even number of electrons was relaxed without spin, and then tested for a lower magnetic state in r²SCAN, but not in the hybrids. \"HSE06, relaxed\" is no single point, but has each structure converged again in HSE06. At each charge DFT relaxed starting structures about the site. Where a first round of those gave a form of the wanted sort, with an even number of electrons, a learned potential proposed more. The lowest form of that sort was taken, which needn't be the lowest in the cell. Where hops were searched, it then settled, step by step, into any lower minimum that it reaches with its charge kept, either over less than 0.2 eV or, if that minimum is no hop away, by a way no higher than its lowest hop. The film wasn't annealed about it. Only the ion F⁻ was searched, between the film's atoms or in the place of an O that it pushes out. The first starts lay within about 3.5 Å of the chosen O, and were followed wherever they relaxed to. A formation energy has the Fermi level at the same method's conduction edge, counts F from ½F₂ at rest, and has Kumagai and Oba's correction for a charge's images. A site that has no such form, as one that traps nothing, has no value. Two sites that lead to one form count once. Each quantity is over the sites that have it in all the methods shown, if there are at least four, and a method that lacks over a fifth of its sites isn't shown. Any groups are by the metals about the defect's anion, or for a level or a filling about the O that was taken out.", "film's_making": "The film is modelled by 8 cubic, periodic and stoichiometric cells of 180 atoms, with no surface and no hydrogen of their own. A learned potential cooled each from a melt, at 10 K/ps from 1,900 to 700 K, at no pressure. r²SCAN relaxed the cells to zero pressure, though a cube keeps a shear stress of about 1 GPa, and aged them: it put a vacancy (neutral, and +2) or a proton at each O, or a hydride beside each metal atom, relaxed, undid that and relaxed again, and kept any form that was over 0.04 eV lower with no O–O or metal–metal bond. A wider search can still find lower ones. A sputtered or ALD film isn't made so, and its structure may differ.", "known_errors": {"levels": "At 30 sites of ten such defects in three compositions, r²SCAN's search was repeated with up to twice the starts and other random shakes. Of their 55 forms, 51 kept their energy within 0.05 eV. The other four differed by 0.3 to 0.5 eV (20 to 35% of r²SCAN's mean gap), two each way, so a search can miss a lower form. In cells four times as large, relaxed again in r²SCAN at the lower cutoff and with no new search, 55 formation energies moved by 0.13 eV, and 39 levels by 0.12 (root mean squares; both about 9% of that gap). Those of charged added O, of two holes and of two trapped electrons moved by up to 0.5. At the same structures, 16 r²SCAN levels differed in VASP by 0.04 eV, and 47 formation energies by 0.08 (root mean squares; 3 and 6% of that gap)."}, "lab_check": {"levels": "No energy or level of this defect in an amorphous film was compared with a measurement, so those and their trends with composition are unchecked. In crystals, the enthalpies of making ZnF₂ and GaF₃ from their metals' oxides and F₂, with O₂ given off, were compared with measured ones, at 298 K and with r²SCAN's harmonic modes. HSE06's were 2.5% off (0.05 eV for each F; a root mean square), within our bar of 0.2 eV, r²SCAN's and DD-PBE0's 3%, and HISS's 6%. HSE06's gap of amorphous InGaZnO₄ is 21% under measured ones, and DD-PBE0's and HISS's are 8 to 9% over."}, "density_g/cm³": 6.44, "sites": "16 in 8 cells, each an O that was chosen at random, apart from its cell's others", "of_which_are_in_a_lower_form_of_their_cell,_to_which_the_defect_led,_and_needn't_be_typical": 1, "of_which_had_their_hops_searched,_and_so_could_settle_lower": 16, "mean_gap_eV": {"r²SCAN": 1.43, "HSE06": 2.43, "DD-PBE0": 3.21, "HISS": 3.39, "HSE06, relaxed": 2.48}, "the formation energy at charge −1, in eV": {"sites": 15, "mean": {"r²SCAN": -2.86, "HSE06": -2.76, "DD-PBE0": -3.13, "HISS": -3.44, "HSE06, relaxed": -2.79}, "standard_deviation": {"r²SCAN": 0.25, "HSE06": 0.32, "DD-PBE0": 0.33, "HISS": 0.43, "HSE06, relaxed": 0.31}, "least": {"r²SCAN": -3.24, "HSE06": -3.31, "DD-PBE0": -3.68, "HISS": -4.16, "HSE06, relaxed": -3.38}, "most": {"r²SCAN": -2.22, "HSE06": -1.99, "DD-PBE0": -2.35, "HISS": -2.49, "HSE06, relaxed": -2.0}, "HSE06's_mean_by_the_metals": {"In2Ga": "-2.66 at 6 sites", "In3": "-2.92 at 5 sites", "InGa": "-2.72 at 4 sites"}}}